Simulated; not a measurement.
{"formula": "NaLi4F6", "space_group": "Cmcm", "property": "Bader charges", "method": {"name": "r²SCAN, with Bader's analysis of the density", "program": "our DFT code", "known_error": "In our tests on over 100 crystals, our DFT code's and VASP's mean charges of an element differed by 0.01 e in the median, and by about 0.3 e at most, in perchlorates, where our DFT code's match a calculation with all the electrons."}, "notes": ["Sites are numbered by element in the order of the structure's list, and are given only where an element's atoms differ by 0.05 e or more.", "A Bader charge is not an oxidation state: in a salt it's usually smaller, and in an alloy it also counts how the atoms share the space.", "Our own script averages the atoms' charges, and gives any maximum of the density on a bond between two like atoms of a non-metal or metalloid to those atoms.", "Electrons between the atoms, as in an electride, count as an atom's unless the density has a maximum there.", "The remaining notes are on the crystal's structure and ground state.", "r²SCAN can give a metal moments that are too large, or that the real one lacks, and can choose the wrong order."], "caution": "The crystal's structure or ground state is in some doubt; see the notes after the results.", "values": {"mean_charges_e": {"Na": 0.9, "Li": 0.91, "F": -0.76}, "charges_of_unlike_sites_e": {"F1": -0.77, "F2": -0.63, "F3": -0.85, "F4": -0.73}, "mean_basin_volumes_Å3": {"Na": 7.4, "Li": 2.8, "F": 13.7}}, "structure": {"cell": {"a": 2.859, "b": 9.727, "c": 14.472}, "sites": [["Na", "4c", 0, 0.1436, 0.25], ["Li", "8f", 0, 0.103, 0.6283], ["Li", "8f", 0, 0.3604, 0.5429], ["F", "4a", 0, 0, 0], ["F", "4c", 0, 0.8208, 0.25], ["F", "8f", 0, 0.2699, 0.0798], ["F", "8f", 0, 0.4699, 0.6547]], "relaxed_in": "r²SCAN", "starting_structure": "a calculated one from the Alexandria database"}, "ground_state": {"method": "r²SCAN", "program": "our DFT code", "energy_above_hull_meV_per_atom": 72, "magnetic_order": "ferromagnetic", "kind_of_order_is_decided_in_this_method": false}, "notes_on_the_results": {"notes": ["The remaining notes are on the crystal's structure and ground state.", "The magnetic order is undecided, since the lowest states are too close to rank with confidence.", "The ground state's Fermi level lies about 0.3 eV below a gap of about 9.3 eV, with 2 holes between them for every 22 atoms. The crystal's carriers and moments are those of holes in its anions' p bands. A functional without exact exchange spreads such holes too far, and so can a hybrid on the same symmetric structure. A real crystal would probably trap them, on single anions or in bonds between two, and not be a magnetic metal."]}, "run_times": {"this_property": ["Our DFT code, r²SCAN single point with Bader charges (22 atoms, 480 k-points, spin-polarised): 71 s on 16 vCPUs (Intel Xeon)."]}}